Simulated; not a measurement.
{"material": "amorphous Zr₀.₆Ti₀.₄O₂ on monolayer MoS₂", "family": "amorphous insulators on monolayer channels", "design": {"channel": "MoS2", "host": "Zr", "guest": "Ti", "share": 0.4, "nitrogen": 0}, "what": "one periodic stack of amorphous Zr₀.₆Ti₀.₄O₂ and monolayer MoS₂, with two interfaces", "formula": "Mo12Ti15Zr22H8O78S24", "method": "A stack is periodic, with one perfect trigonal prismatic sheet of 12 formula units between the two faces of a film of the insulator. The film was melted and quenched alone by the learned potential PET-MAD, with every mass set to 25 u, and four hydrogens on each face, which extra anions balance (two H₂O in an oxide). Restraints kept it within 21 Å, the anions apart, and each hydrogen on an anion near its face. That potential, with D3's dispersion, laid the sheet on the film and set the stack's height. Then r²SCAN+rVV10 relaxed its atoms for up to about eight steps at Γ, and r²SCAN at one other k-point lined up the sheet and the film's middle by the potentials at their atoms. The insulator's edges are medians over 6 cells of the glass alone, which PET-MAD quenched and r²SCAN relaxed. They are from PBE0 with 1/ε∞ of exact exchange, in one snapshot of PET-MAD's zero-point and 300 K vibrations. The sheet is cut from the 2H crystal, as r²SCAN+rVV10 relaxes that. Its edges are the free sheet's in HSE06, each moved as spin–orbit coupling moves r²SCAN's. The code is our DFT code, but for the crystal, the spin–orbit shifts and the glass's ε∞, which are VASP's.", "check_against_measurements": {"summary": "This method failed its check, against 20 barriers for holes by photoemission on MoS₂ and WS₂ of one or more layers. A change of insulator was 1.31 eV off (root mean square), where 0.5 was allowed and predicting no change gives 1.28. The values were 1.0 eV off, and the worst, one each of TiO₂ and ZnO, 2.5 eV. Three changes of channel on silica were 0.95 eV off, against 0.57. Six conduction edges by internal photoemission were from 0.4 eV too low to 1.4 eV too high. These figures are from before hydrogen was tethered to the anions in the melt. The channel's gap, which the barrier for electrons subtracts, is unchecked, as are the density, the permittivity and the bonds.", "properties": {}}, "caveats": ["The barriers rest on the dipoles of the film's faces, which the potential and the assumed amount of hydrogen set, and the standard errors leave that out. The potential feels no long-range field, and nothing keeps a film unpolarised. So a stack's barriers are for the film's middle, between faces whose own can differ by 2 eV. An insulator that is grown on a sheet may meet it quite differently, and its screening of the sheet's gap isn't included.", "A stack has a gap if r²SCAN gives it over 0.3 eV at its one k-point. The others are averaged in, and the mean is unsound if they are the majority.", "By our own rule, a cell is partly crystallised if its cations' strongest Bragg peak is over half a perfect crystal's. Glassy ones have 0.15 to 0.4 of it, and some lie between.", "The hybrid's gaps of these glasses can miss those of real films by about 2 eV either way. Silica's is 9.9 eV against a measured 8.9 (Afanas'ev and Stesmans, 2000).", "The quick quench leaves defects in some films, such as molecules of water, or silicon with under four anions."], "against_photoemission": "This very pair wasn't compared. In the check's ZrO₂ on monolayer MoS₂, the barrier for holes is 1.51 eV below one group's measured value. In the check's ZrO₂ on multilayer MoS₂, the barrier for holes is 0.23 eV above one group's measured value. Those two groups' measurements conflict by about 1.7 eV, once the calculated change with thickness is allowed for. This design may miss by another amount.", "this_stack": {"electron_barrier_ev": 1.701, "hole_barrier_ev": 1.204, "r2scan_gap_at_one_k_point_ev": 2.143}, "mean_of_all_stacks": {"electron_barrier_ev": 1.187, "hole_barrier_ev": 1.716, "percent_with_a_gap": 100.0}, "partly_crystallised": false, "strongest_bragg_peak_of_the_cations": 0.195, "closest_pair_across_without_hydrogen": {"atoms": "S–O", "angstrom": 3.1}, "hydrogens_on_no_anion": 0, "oxygens_with_two_or_more_hydrogens": 2, "quench_ps": 14.7, "structure_from_learned_potential": {"lattice_angstrom": [[11.0, 0.0, 0.0], [-5.5, 9.526, 0.0], [0.0, 0.0, 26.523]], "sites_fractional": [["Mo", 0.1643, 0.6679, 0.0586], ["S", 0.8295, 0.3346, 0.0001], ["S", 0.8296, 0.3341, 0.1173], ["Mo", 0.3305, 0.0012, 0.0584], ["S", 0.9968, 0.6673, 0.0003], ["S", 0.9976, 0.6687, 0.1172], ["Mo", 0.1636, 0.1682, 0.0586], ["S", 0.8295, 0.8344, 0.0002], ["S", 0.8306, 0.8357, 0.1174], ["Mo", 0.3302, 0.5013, 0.0588], ["S", 0.9964, 0.1681, 0.0], ["S", 0.9957, 0.1684, 0.1167], ["Mo", 0.4968, 0.8346, 0.0586], ["S", 0.1639, 0.5014, 0.0001], ["S", 0.1634, 0.5016, 0.1171], ["Mo", 0.4955, 0.3336, 0.0592], ["S", 0.1636, 0.0013, 0.9998], ["S", 0.1639, 0.0013, 0.1171], ["Mo", 0.6631, 0.6689, 0.0592], ["S", 0.3307, 0.335, 0.0002], ["S", 0.3296, 0.335, 0.1176], ["Mo", 0.8293, 0.001, 0.0586], ["S", 0.4972, 0.6681, 0.0003], ["S", 0.4963, 0.6685, 0.1175], ["Mo", 0.6629, 0.1678, 0.0586], ["S", 0.3306, 0.8346, 0.9999], ["S", 0.3302, 0.835, 0.1171], ["Mo", 0.8298, 0.5006, 0.0591], ["S", 0.4967, 0.1685, 0.0001], ["S", 0.4962, 0.1672, 0.1173], ["Mo", 0.9967, 0.8348, 0.0586], ["S", 0.6621, 0.5014, 0.0018], ["S", 0.663, 0.5015, 0.1177], ["Mo", 0.9966, 0.3352, 0.0585], ["S", 0.6632, 0.0013, 0.0], ["S", 0.6629, 0.0014, 0.1171], ["Zr", 0.8304, 0.0289, 0.4747], ["O", 0.506, 0.8977, 0.6795], ["O", 0.1143, 0.4002, 0.4498], ["Zr", 0.6355, 0.5853, 0.759], ["O", 0.9416, 0.5339, 0.4199], ["Zr", 0.0092, 0.3928, 0.6], ["Zr", 0.8864, 0.33, 0.4277], ["O", 0.8491, 0.651, 0.4961], ["O", 0.5967, 0.0732, 0.6078], ["O", 0.4129, 0.5254, 0.3882], ["O", 0.3229, 0.0826, 0.6521], ["Zr", 0.2135, 0.6485, 0.5351], ["O", 0.9386, 0.198, 0.7339], ["Ti", 0.6066, 0.4811, 0.6405], ["O", 0.6472, 0.5652, 0.5763], ["O", 0.9544, 0.2694, 0.3705], ["O", 0.6919, 0.8055, 0.7274], ["O", 0.2081, 0.6166, 0.3684], ["O", 0.2165, 0.0203, 0.4757], ["O", 0.4348, 0.2082, 0.4127], ["O", 0.7165, 0.0773, 0.4189], ["O", 0.5238, 0.1708, 0.8459], ["Ti", 0.1726, 0.285, 0.4791], ["O", 0.4299, 0.1289, 0.5503], ["O", 0.8081, 0.6196, 0.7985], ["O", 0.5584, 0.3869, 0.778], ["Zr", 0.1837, 0.0176, 0.7187], ["Ti", 0.309, 0.9629, 0.5104], ["O", 0.6662, 0.8091, 0.4611], ["O", 0.8885, 0.5821, 0.6021], ["O", 0.8321, 0.2238, 0.4933], ["O", 0.4057, 0.8405, 0.5507], ["O", 0.9077, 0.9956, 0.4104], ["Ti", 0.8326, 0.4991, 0.542], ["O", 0.4194, 0.6447, 0.6176], ["O", 0.1858, 0.0788, 0.3257], ["O", 0.2419, 0.7755, 0.4708], ["O", 0.8917, 0.6567, 0.3316], ["Ti", 0.0558, 0.7521, 0.6097], ["O", 0.2074, 0.2123, 0.7226], ["O", 0.0915, 0.6592, 0.7648], ["Zr", 0.0182, 0.7634, 0.8018], ["O", 0.4558, 0.7924, 0.4186], ["O", 0.2159, 0.8201, 0.8521], ["O", 0.8597, 0.8956, 0.5257], ["O", 0.4949, 0.5032, 0.6945], ["O", 0.9781, 0.8519, 0.7382], ["Ti", 0.8545, 0.3062, 0.7348], ["O", 0.3807, 0.0353, 0.7375], ["O", 0.9502, 0.8361, 0.61], ["O", 0.4783, 0.897, 0.7997], ["O", 0.9455, 0.729, 0.8816], ["O", 0.1626, 0.1568, 0.22], ["Zr", 0.3775, 0.9998, 0.8129], ["O", 0.6663, 0.986, 0.5294], ["Zr", 0.4229, 0.5194, 0.5469], ["Zr", 0.9716, 0.0288, 0.5847], ["O", 0.7625, 0.9103, 0.6258], ["Zr", 0.8428, 0.8286, 0.6804], ["O", 0.0208, 0.1482, 0.5131], ["Ti", 0.5767, 0.6875, 0.4011], ["O", 0.1891, 0.3389, 0.3088], ["O", 0.1405, 0.615, 0.6141], ["O", 0.1361, 0.8008, 0.6738], ["O", 0.9532, 0.4384, 0.6839], ["O", 0.3489, 0.3388, 0.5045], ["O", 0.181, 0.1208, 0.5811], ["Zr", 0.567, 0.3936, 0.4456], ["Zr", 0.1366, 0.6222, 0.697], ["O", 0.9253, 0.0695, 0.2944], ["O", 0.6762, 0.202, 0.7184], ["O", 0.566, 0.557, 0.4855], ["O", 0.6643, 0.8109, 0.3529], ["O", 0.9996, 0.5159, 0.5253], ["O", 0.5789, 0.7411, 0.5484], ["Zr", 0.2001, 0.4224, 0.3751], ["O", 0.6278, 0.0746, 0.3368], ["O", 0.5674, 0.3042, 0.6387], ["O", 0.1597, 0.4005, 0.6627], ["O", 0.1661, 0.8254, 0.555], ["Ti", 0.7177, 0.7094, 0.5205], ["Ti", 0.0646, 0.2109, 0.6885], ["O", 0.8039, 0.3276, 0.5787], ["Zr", 0.2288, 0.056, 0.3961], ["Ti", 0.3515, 0.5129, 0.6647], ["O", 0.1018, 0.8339, 0.3973], ["O", 0.8422, 0.3631, 0.7965], ["O", 0.6849, 0.2988, 0.4091], ["Zr", 0.6474, 0.1666, 0.5377], ["O", 0.7497, 0.6124, 0.6838], ["O", 0.6623, 0.3584, 0.5053], ["O", 0.1796, 0.9787, 0.796], ["Ti", 0.5565, 0.1034, 0.4035], ["Zr", 0.5136, 0.0936, 0.675], ["O", 0.366, 0.6316, 0.4971], ["O", 0.1952, 0.2323, 0.4161], ["O", 0.5083, 0.6386, 0.7911], ["Zr", 0.5698, 0.8737, 0.6062], ["Zr", 0.5046, 0.7856, 0.7492], ["O", 0.495, 0.0254, 0.4734], ["Ti", 0.1145, 0.1605, 0.2856], ["Zr", 0.6751, 0.3631, 0.8265], ["Ti", 0.3573, 0.1994, 0.5985], ["O", 0.3939, 0.3915, 0.6121], ["Zr", 0.8053, 0.0302, 0.3545], ["Ti", 0.2814, 0.7783, 0.4026], ["O", 0.6909, 0.5845, 0.4031], ["O", 0.1886, 0.4452, 0.5557], ["O", 0.0232, 0.0306, 0.6681], ["Ti", 0.5047, 0.8277, 0.4901], ["Zr", 0.9106, 0.6856, 0.4188], ["O", 0.3223, 0.6291, 0.7135], ["O", 0.9657, 0.1967, 0.6179], ["O", 0.3684, 0.969, 0.3789], ["O", 0.7347, 0.4785, 0.8908], ["H", 0.5664, 0.0481, 0.3082], ["H", 0.9731, 0.6548, 0.3191], ["H", 0.1142, 0.1717, 0.1925], ["H", 0.8098, 0.5677, 0.3239], ["H", 0.8583, 0.6336, 0.8878], ["H", 0.6946, 0.4494, 0.9239], ["H", 0.2368, 0.7467, 0.8591], ["H", 0.0127, 0.7459, 0.9079]]}, "structure_after_r2scan": {"lattice_angstrom": [[11.0, 0.0, 0.0], [-5.5, 9.526, 0.0], [0.0, 0.0, 26.523]], "sites_fractional": [["Mo", 0.1238, 0.6392, 0.0593], ["S", 0.79, 0.306, 0.0003], ["S", 0.7901, 0.3057, 0.1181], ["Mo", 0.2901, 0.9723, 0.059], ["S", 0.9569, 0.6388, 0.0006], ["S", 0.9571, 0.6395, 0.1181], ["Mo", 0.1239, 0.1394, 0.059], ["S", 0.79, 0.8057, 0.0002], ["S", 0.7904, 0.8063, 0.1182], ["Mo", 0.2904, 0.4726, 0.0589], ["S", 0.9568, 0.1394, 0.0003], ["S", 0.9567, 0.1392, 0.1177], ["Mo", 0.4568, 0.8059, 0.059], ["S", 0.1235, 0.4727, 0.0002], ["S", 0.1239, 0.4725, 0.118], ["Mo", 0.456, 0.3052, 0.0593], ["S", 0.1235, 0.9723, 0.0001], ["S", 0.1236, 0.9724, 0.1178], ["Mo", 0.6235, 0.6399, 0.0594], ["S", 0.2903, 0.3058, 0.0001], ["S", 0.2903, 0.3064, 0.1178], ["Mo", 0.7899, 0.9723, 0.0591], ["S", 0.4572, 0.6395, 0.0002], ["S", 0.4564, 0.6393, 0.118], ["Mo", 0.6234, 0.1392, 0.0592], ["S", 0.29, 0.8056, 0.0001], ["S", 0.2904, 0.806, 0.118], ["Mo", 0.7902, 0.4723, 0.0594], ["S", 0.4568, 0.1392, 0.0002], ["S", 0.4564, 0.1387, 0.1181], ["Mo", 0.9567, 0.806, 0.0591], ["S", 0.6226, 0.4723, 0.0013], ["S", 0.6231, 0.4724, 0.1182], ["Mo", 0.9569, 0.3062, 0.0591], ["S", 0.6235, 0.9727, 0.0002], ["S", 0.6233, 0.9724, 0.118], ["Zr", 0.8275, 0.0175, 0.4759], ["O", 0.5161, 0.9014, 0.6795], ["O", 0.1365, 0.4021, 0.4535], ["Zr", 0.6513, 0.5928, 0.7587], ["O", 0.9367, 0.5496, 0.4117], ["Zr", 0.0169, 0.4085, 0.6062], ["Zr", 0.9245, 0.3686, 0.4385], ["O", 0.8536, 0.6506, 0.492], ["O", 0.6084, 0.0759, 0.607], ["O", 0.4222, 0.5346, 0.3836], ["O", 0.3443, 0.0992, 0.6512], ["Zr", 0.2145, 0.6552, 0.5341], ["O", 0.9627, 0.2142, 0.7355], ["Ti", 0.6259, 0.4863, 0.6396], ["O", 0.7029, 0.5601, 0.5749], ["O", 0.9542, 0.2657, 0.3825], ["O", 0.7075, 0.8138, 0.7279], ["O", 0.2068, 0.6131, 0.3726], ["O", 0.2285, 0.0344, 0.4722], ["O", 0.46, 0.2295, 0.4101], ["O", 0.6929, 0.0365, 0.4219], ["O", 0.5452, 0.1825, 0.8462], ["Ti", 0.1717, 0.2629, 0.4759], ["O", 0.4397, 0.1363, 0.5503], ["O", 0.8249, 0.6301, 0.7985], ["O", 0.5786, 0.3954, 0.7782], ["Zr", 0.2011, 0.0268, 0.7168], ["Ti", 0.3173, 0.9754, 0.5099], ["O", 0.652, 0.7932, 0.4641], ["O", 0.9315, 0.5789, 0.6025], ["O", 0.8324, 0.2146, 0.4903], ["O", 0.4119, 0.8456, 0.5503], ["O", 0.9083, 0.9834, 0.4127], ["Ti", 0.8366, 0.5054, 0.5426], ["O", 0.4194, 0.649, 0.6215], ["O", 0.1997, 0.0834, 0.3231], ["O", 0.2678, 0.7943, 0.4696], ["O", 0.9047, 0.7321, 0.3317], ["Ti", 0.0728, 0.7639, 0.6097], ["O", 0.2265, 0.2226, 0.7186], ["O", 0.1113, 0.6775, 0.7645], ["Zr", 0.034, 0.7779, 0.8018], ["O", 0.4561, 0.7931, 0.4144], ["O", 0.2297, 0.834, 0.8524], ["O", 0.856, 0.8876, 0.5269], ["O", 0.5149, 0.5127, 0.694], ["O", 0.9943, 0.8633, 0.7382], ["Ti", 0.8753, 0.3183, 0.7359], ["O", 0.3985, 0.0451, 0.7368], ["O", 0.9544, 0.8331, 0.6099], ["O", 0.4879, 0.9025, 0.8009], ["O", 0.9602, 0.7484, 0.8818], ["O", 0.1525, 0.1581, 0.2185], ["Zr", 0.3944, 0.0133, 0.8128], ["O", 0.6623, 0.9748, 0.5286], ["Zr", 0.4061, 0.5154, 0.5466], ["Zr", 0.9714, 0.029, 0.5853], ["O", 0.7726, 0.9191, 0.6266], ["Zr", 0.8563, 0.8346, 0.6807], ["O", 0.0187, 0.1405, 0.5133], ["Ti", 0.5778, 0.703, 0.3984], ["O", 0.1904, 0.3444, 0.3087], ["O", 0.1683, 0.6383, 0.6149], ["O", 0.1562, 0.8213, 0.6736], ["O", 0.9773, 0.4553, 0.6857], ["O", 0.3256, 0.3237, 0.5131], ["O", 0.1834, 0.1123, 0.5818], ["Zr", 0.6043, 0.4099, 0.4413], ["Zr", 0.1609, 0.6442, 0.6974], ["O", 0.9356, 0.0744, 0.297], ["O", 0.7001, 0.2059, 0.7174], ["O", 0.5593, 0.5315, 0.4903], ["O", 0.6733, 0.8241, 0.3506], ["O", 0.0048, 0.5237, 0.5121], ["O", 0.5918, 0.7144, 0.5605], ["Zr", 0.2137, 0.4253, 0.3762], ["O", 0.6555, 0.0988, 0.3358], ["O", 0.5963, 0.3158, 0.6426], ["O", 0.1758, 0.4081, 0.6626], ["O", 0.1709, 0.8316, 0.5513], ["Ti", 0.7142, 0.6963, 0.5207], ["Ti", 0.0786, 0.2184, 0.6872], ["O", 0.8192, 0.3318, 0.576], ["Zr", 0.2573, 0.0706, 0.3925], ["Ti", 0.3657, 0.5214, 0.6689], ["O", 0.1265, 0.8425, 0.3954], ["O", 0.8612, 0.3744, 0.7975], ["O", 0.7107, 0.2966, 0.4133], ["Zr", 0.6579, 0.168, 0.5372], ["O", 0.7686, 0.6199, 0.6835], ["O", 0.6809, 0.3604, 0.5046], ["O", 0.1979, 0.9935, 0.7944], ["Ti", 0.5783, 0.1099, 0.4032], ["Zr", 0.5322, 0.1032, 0.6746], ["O", 0.3752, 0.6434, 0.4984], ["O", 0.209, 0.235, 0.4106], ["O", 0.5243, 0.6459, 0.7913], ["Zr", 0.5741, 0.8705, 0.6059], ["Zr", 0.5213, 0.7953, 0.7505], ["O", 0.5004, 0.0343, 0.4741], ["Ti", 0.1218, 0.1661, 0.2861], ["Zr", 0.6954, 0.3756, 0.8281], ["Ti", 0.3609, 0.2057, 0.5961], ["O", 0.4202, 0.4033, 0.6104], ["Zr", 0.8188, 0.0432, 0.3577], ["Ti", 0.2778, 0.7846, 0.3995], ["O", 0.7003, 0.6024, 0.4027], ["O", 0.191, 0.4612, 0.5592], ["O", 0.0335, 0.036, 0.6671], ["Ti", 0.5, 0.8418, 0.4844], ["Zr", 0.9203, 0.7096, 0.4165], ["O", 0.3363, 0.6357, 0.7174], ["O", 0.9792, 0.2079, 0.6183], ["O", 0.3889, 0.9808, 0.3766], ["O", 0.754, 0.4944, 0.8922], ["H", 0.587, 0.0519, 0.3096], ["H", 0.9832, 0.7513, 0.3103], ["H", 0.077, 0.1357, 0.1952], ["H", 0.8186, 0.6844, 0.3127], ["H", 0.875, 0.6522, 0.888], ["H", 0.7041, 0.4687, 0.9237], ["H", 0.2521, 0.7604, 0.8572], ["H", 0.0312, 0.765, 0.9065]]}, "definitions": "The barrier for holes is the channel's valence edge less the insulator's, and that for electrons is the insulator's conduction edge less the channel's. By our own rule, the glass's valence edge passes over one filled level for every 20 anions, which in oxides usually puts it 0.2 to 0.7 eV under the highest, and with nitrogen can put it further. Its conduction edge passes over up to as many empty levels that are spread over fewer than ten atoms.", "run_times": ["r²SCAN and HSE06 on the channel in our DFT code, 2 runs (3 to 12 atoms): 8 to 30 s each on 16 vCPUs (AMD EPYC, Intel Xeon).", "melt, quench and vibrations of the glass with PET-MAD, 6 runs (105 atoms): 2,204 to 2,506 s each on 4 vCPUs (AMD EPYC).", "r²SCAN relaxation of the glass in our DFT code, 6 runs (105 atoms): 229 to 558 s each on 16 vCPUs (AMD EPYC).", "levels of the glass in our DFT code, once with HSE06 and twice with dielectric-dependent PBE0, 6 runs (105 atoms): 241 to 384 s each on 16 vCPUs (AMD EPYC).", "melt and quench of the film with PET-MAD, 16 runs (123 atoms): 2,010 to 2,421 s each on 4 vCPUs (AMD EPYC).", "relaxation of the sheet on the film with PET-MAD and D3, 16 runs (159 atoms): 351 to 677 s each on 4 vCPUs (AMD EPYC, Intel Xeon).", "r²SCAN+rVV10 relaxation of the stack in our DFT code, 16 runs (159 atoms): 66 to 162 s each on 16 vCPUs (AMD EPYC, Intel Xeon)."]}